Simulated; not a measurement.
{"formula": "Au6SnSb", "space_group": "I4/mmm", "property": "relaxed structure and formation energy", "method": {"name": "r²SCAN", "program": "dft", "known_error": "On alloys and other crystals with few anions or none in our tests, it missed measured formation enthalpies by 0.05 eV per atom and volumes by 1.5% on average. Its competing phases and elements may have used any of our builds. Put on one zero, their energies agreed within 0.13 meV per atom in nine of ten, but about one magnetic run in fifty ended in another state."}, "notes": ["The values with spin–orbit coupling rest on a further run, with no atom moved. All the others leave it out.", "The hull is built from a list of measured and predicted phases of these elements, in the same method. Most of those were relaxed by a learned potential and then loosely by DFT, which in a few left the potential's cell as it was.", "In our tests the cohesive energies of 22 transition metals missed by 0.4 eV per atom on average, and a compound carries its elements' errors in proportion.", "The states at the Fermi level are averaged over about 0.1 eV.", "A label such as Au1 counts that element's sites, in the structure's order.", "The formation energy is relative to fcc Au, grey Sn and rhombohedral Sb.", "Our list of phases has no other structure of this formula, so none was compared.", "r²SCAN puts grey tin, the reference for Sn, about 0.1 eV per atom too far below white tin, the metal (against the real difference in Mehl et al., arXiv:2010.07168). So a metal's formation energy can be about 0.1 eV too high for each Sn atom, as our fit to measured intermetallics also finds, with a wide scatter. That changes its energy above the hull only where elemental Sn is a competing phase."], "values": {"formation_energy_eV_per_atom": 0.031, "energy_above_hull_meV_per_atom": 75, "cohesive_energy_eV_per_atom": 3.26, "band_gap_eV": 0.0, "states_at_fermi_level_per_eV_per_atom": 0.19, "unenhanced_sommerfeld_coefficient_mJ_per_K2_per_mol_of_atoms": 0.45, "density_g_per_cm3": 15.13, "volume_Å3_per_atom": 19.52, "magnetic_order": "none", "formation_energy_with_spin_orbit_eV_per_atom": 0.037, "band_gap_with_spin_orbit_eV": 0.0, "states_at_fermi_level_with_spin_orbit_per_eV_per_atom": 0.19, "dimensions_of_bonding": 3, "is_polar": false, "nearest_neighbours_Å": {"Au–Au": 2.77, "Au–Sn": 2.8, "Au–Sb": 2.85}, "neighbours": {"Au1": "1 Sn at 2.80 Å, 1 Sb at 2.85 Å and 8 Au (4 at 2.96 and 4 at 2.98 Å)", "Au2": "6 Au at 2.77 to 2.98 Å, 2 Sn at 3.00 Å and 2 Sb at 3.00 Å", "Sn": "10 Au (2 at 2.80 and 8 at 3.00 Å)", "Sb": "10 Au (2 at 2.85 and 8 at 3.00 Å)"}, "shortest_distances_of_other_pairs_Å": {"Sn–Sb": 3.72}, "lowest_mixture_of_other_formulas": [{"formula": "Au", "share_of_atoms": 0.562}, {"formula": "AuSn", "space_group": "P6_3/mmc", "share_of_atoms": 0.25, "formation_energy_eV_per_atom": -0.13, "structure_is_from": "the Materials Project"}, {"formula": "AuSb2", "space_group": "Pa-3", "share_of_atoms": 0.188, "formation_energy_eV_per_atom": -0.059, "structure_is_from": "the Materials Project"}], "energy_above_that_mixture_meV_per_atom": 75}, "structure": {"cell": {"a": 5.256, "c": 11.302}, "sites": [["Au", "4e", 0, 0, 0.2476], ["Au", "8g", 0, 0.5, 0.1276], ["Sn", "2a", 0, 0, 0], ["Sb", "2b", 0, 0, 0.5]], "relaxed_in": "r²SCAN", "before_relaxation": {"source": "a calculated one from the Alexandria database", "space_group": "Fmmm", "cell": {"a": 7.183, "b": 7.742, "c": 11.523}, "sites": [["Au", "8i", 0, 0, 0.2486], ["Au", "16j", 0.25, 0.25, 0.1276], ["Sn", "4a", 0, 0, 0], ["Sb", "4b", 0, 0, 0.5]]}}, "notes_on_the_results": {"notes": ["DFT reaches this structure both by itself and after a learned potential has taken the relaxation's first steps. No distortion of lower symmetry was looked for, except any that an order of spins or orbitals brings, so the crystal may be unstable against one.", "The crystal's relaxation began in space group Fmmm with 8 atoms in the primitive cell, and ended within 0.03 Å of the higher symmetry of space group I4/mmm.", "No lower state came from starting with parallel spins."]}, "run_times": {"relaxation_and_ground_state": ["The learned potential PET-MAD, first guess at the structure, which DFT may not use (8 atoms): 16 s on 4 vCPUs (AMD EPYC).", "r²SCAN single point, 5 runs (8 atoms): from 8 s (200 k-points, light settings) to 17 s (200 k-points, spin-polarised, light settings) on 4 vCPUs (AMD EPYC), summing to 59 s.", "r²SCAN relaxation, 3 runs (8 atoms): from 10 s (245 k-points, 5 steps) to 15 s (600 k-points, 6 steps) on 16 vCPUs (AMD EPYC), summing to 37 s.", "r²SCAN relaxation (8 atoms, 96 k-points, 5 steps): 15 s on 4 vCPUs (AMD EPYC).", "r²SCAN single point with band energies (8 atoms, 288 k-points, bands at 251 k-points): 14 s on 16 vCPUs (AMD EPYC).", "r²SCAN single point with density of states (8 atoms, 128 k-points, 1,024-point k-mesh for the density of states): 26 s on 4 vCPUs (AMD EPYC).", "r²SCAN+SOC single point with density of states (8 atoms, 128 k-points, 1,024-point k-mesh for the density of states): 22 s on 16 vCPUs (AMD EPYC).", "Together these used 27 vCPU-minutes."]}}